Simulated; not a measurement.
{"subject": "A step of wet etching: the Si–O bond of Si–OH at a corner of the cube Si₈O₁₂, whose other corners bear H, attacked in water by HF, with 3 further water molecules", "context": "The cluster is a free molecule that stands for one site of SiO₂, with no lattice to hold it. The etchant is met in dilute HF. Clusters and etchants are crossed systematically, so this needn't be a workable etch, and one step's rate isn't a film's etch rate.", "cluster_smiles": "O1[SiH]2O[SiH]3O[SiH]4O[SiH]1O[SiH]1O[SiH](O2)O[SiH](O3)O[Si:1]([OH:2])(O4)O1", "etchant_smiles": "[FH:3]", "numbered_atoms": "1 is the centre, 2 leaves it, and 3 or an atom like it attacks. Protons on N, O, S and halogens are free to move, so the names are of the starting forms.", "total_charge": 0, "method": {"search": "A learned potential (OrbMol-v2), with a correction for the solvent that we fitted to DFT, searched at random for the complexes, intermediates and saddles, with protons passing directly or by way of the other molecules. It kept only paths on which the named etchant breaks the named bond, though a water may bind the centre too, and which leave the cluster's other bonds whole. So an attack by another of the molecules, on another bond or on a capping group may be faster. Most of that search ran on a quicker network that we taught to copy the potential, which then refined the lowest. All structures are closed shells, so no path by way of radicals, or of the solid's own electrons and holes, was searched.", "structures_and_vibrations": "B3LYP-D4 in PySCF, in a C-PCM continuum of water with SMD's radii (but at least 2 Å for metals), then converged the lowest candidates, followed each saddle downhill to both its ends by relaxations in short steps, and gave the vibrations, by differences of its forces. Its basis is def2-SVP on H to F, and def2-TZVP on heavier atoms without the main groups' f functions, with diffuse functions on N, chalcogens and halogens. Every structure, vibration and energy here is from DFT or beyond. ", "energies": "Final energies are single points by PySCF, in the def2-TZVPD basis with density fitting, in SMD's continuum of water at 25 °C, with SMD18's radii for Br and I and at least 2 Å for each metal. Elements past Kr have def2's scalar-relativistic core potentials, and there is no other relativity, no spin–orbit coupling and no counterpoise correction. The second continuum is C-PCM, with 1.2 times the van der Waals radii (1.32 Å for H, and at least 2.4 Å for metals) and no surface tensions. The values in a vacuum are on the same structures. There most ions with two or more negative charges don't bind their last electrons, which only the basis holds in.", "charges_and_bond_orders": "Charges, Wiberg's bond orders (both in intrinsic atomic orbitals) and frontier levels are ωB97M-V's in SMD. Atoms are numbered by their lines in that point's own structure, and angles are in degrees.", "free_energies": "A free energy adds to each method's energy the zero-point and thermal terms of a rigid rotor and harmonic oscillator, with Grimme's free-rotor entropy for soft modes, at 1 mol/L. Each state is the lowest arrangement that was found for it, with no symmetry number or entropy of conformers, so values are for one bond. Changes of conformer and of hydrogen bonds, the moves of protons away from an intermediate's centre or within the reactants' and products' complexes, and a metal's uptake of water are all taken to be fast.", "barriers_and_rates": "The barrier is the largest rise in free energy along the path, from the separate reactants, their complex, or any intermediate that is reached before that rise's top. B3LYP-D4, with estimated thermal terms, judges which minima off the path are so reached. But where such a minimum seemed deep enough to raise the barrier, and its way in lay within about 30 kJ/mol of that top, ωB97M-V at 25 °C settles it for all methods. Every method's barrier is along the path that is lowest by ωB97M-V, which needn't be its own lowest. Rates are Eyring's, with no tunnelling or recrossing. The continuum is that of pure water at 25 °C at every temperature, which is a rough stand-in for a hot or concentrated bath, and its own entropy is counted in the energy. Bringing molecules together costs a gas's entropy here, so a barrier from the separate reactants probably grows too fast with temperature, by roughly 15 kJ/mol in 100 K, and these rates give no reliable activation energy."}, "known_errors": "These calculations missed their check against measurements, in every method. On 31 measured rates of molecules in water, ωB97M-V's barriers are 13 kJ/mol (17%) off on average, which is over a hundredfold in rate. It orders 49 of 53 clearly different pairs of molecules' rates rightly, but its differences are about as far off as the measured ones are large. Against 19 etch rates of Si, Ge and their compounds, each taken as one site's barrier, it's 27 kJ/mol (30%) off, and orders only 16 of 21 clear pairs rightly, so it doesn't predict selectivities. Its 22 activation energies are 30 kJ/mol (51%) too low on average. No molecule tested an oxidation, fluoride's attack on Si, or any bond of Si or Ge but Si–O, and nothing tested HfO₂, ZrO₂, a low-k film or any III–V compound but AlN. For Si–O bonds, ωB97M-V's barriers are 13 kJ/mol (19%) too high on average for four methylsiloxanes with H₃O⁺ and OH⁻, but 30 (30%) too low against six etch rates of silica. In our own tests, three new searches in place of the one, with an earlier and less thorough way of following them up, moved 102 barriers by 4 kJ/mol (6%) on average, 13 of them by over 10, and by at most 26. Converging and vibrating the structures again in a triple-zeta basis on every atom moved 21 smaller cases' barriers by 1.2 kJ/mol (1.4%) on average, and by at most 4. The forces leave out the grid's response. Adding it, on a finer grid, moved 34 structures' free energies by 0.3 kJ/mol on average (0.4% of a typical barrier), and by at most 3.", "separate_reactants": {"about": "The zero of every level is the cluster alone at 1 mol/L, and the etchant together with its waters at 1 mol/L, each in the continuum.", "cluster": {"centre": "Si2", "centre's_charge": 1.97, "centre's_neighbours": [{"atoms": "Si2–O1", "group": "OH, which leaves", "length_ang": 1.62, "bond_order": 0.79, "charge": -0.9, "hydrogen_bonds_accepted": 0}, {"atoms": "Si2–O3", "group": "O(Si)", "length_ang": 1.626, "bond_order": 0.71, "charge": -1.01, "hydrogen_bonds_accepted": 0, "angle_from_the_leaving_atom": 111}, {"atoms": "Si2–O20", "group": "O(Si)", "length_ang": 1.626, "bond_order": 0.71, "charge": -1.01, "hydrogen_bonds_accepted": 0, "angle_from_the_leaving_atom": 111}, {"atoms": "Si2–O21", "group": "O(Si)", "length_ang": 1.622, "bond_order": 0.72, "charge": -1.01, "hydrogen_bonds_accepted": 0, "angle_from_the_leaving_atom": 106}], "highest_filled_eV": -11.339, "lowest_empty_eV": 0.742}, "etchant_with_its_waters": {"molecules": "HF + 3 H₂O", "highest_filled_eV": -11.694}}, "mechanism": "associative: the centre takes a new group, and the bond breaks afterwards", "lowest_path_found": [{"point": "the reactants' complex", "molecules": "Si₈H₈O₁₃ + HF + 3 H₂O", "free_energy_at_25_C_kJ_per_mol": {"ωB97M-V": 21.9, "PBE0-D3(BJ)": 20.0, "r²SCAN-D4": 18.2, "LC-ωPBE-D3(BJ)": 22.6, "ωB97M-V in C-PCM": 26.0}, "energy_without_thermal_terms_by_ωB97M-V_kJ_per_mol": -34.9, "centre": "Si18", "centre's_charge": 1.95, "centre's_neighbours": [{"atoms": "Si18–O19", "group": "OH, which leaves", "length_ang": 1.609, "bond_order": 0.82, "charge": -0.92, "hydrogen_bonds_accepted": 0}, {"atoms": "Si18–O17", "group": "O(Si)", "length_ang": 1.626, "bond_order": 0.71, "charge": -1.01, "hydrogen_bonds_accepted": 0, "angle_from_the_leaving_atom": 111}, {"atoms": "Si18–O20", "group": "O(Si)", "length_ang": 1.638, "bond_order": 0.69, "charge": -1.01, "hydrogen_bonds_accepted": 0, "angle_from_the_leaving_atom": 111}, {"atoms": "Si18–O21", "group": "O(Si)", "length_ang": 1.624, "bond_order": 0.72, "charge": -1.01, "hydrogen_bonds_accepted": 0, "angle_from_the_leaving_atom": 108}]}, {"point": "saddle 1", "what": "Between the two ends of its descents, Si18–F22 forms, H36 moves from F22 to O23 and H38 moves from O23 to O24.", "unstable_mode_per_cm": "324i", "that_mode_mostly_changes": ["O24–H38", "O23–H38"], "free_energy_at_25_C_kJ_per_mol": {"ωB97M-V": 59.2, "PBE0-D3(BJ)": 61.0, "r²SCAN-D4": 50.8, "LC-ωPBE-D3(BJ)": 59.6, "ωB97M-V in C-PCM": 78.0}, "energy_without_thermal_terms_by_ωB97M-V_kJ_per_mol": -1.0, "centre": "Si18", "centre's_charge": 1.91, "centre's_neighbours": [{"atoms": "Si18–O19", "group": "OH, which leaves", "length_ang": 1.659, "bond_order": 0.74, "charge": -0.91, "hydrogen_bonds_accepted": 0}, {"atoms": "Si18–O17", "group": "O(Si)", "length_ang": 1.707, "bond_order": 0.58, "charge": -1.02, "hydrogen_bonds_accepted": 0, "angle_from_the_leaving_atom": 92}, {"atoms": "Si18–O20", "group": "O(Si)", "length_ang": 1.656, "bond_order": 0.66, "charge": -1.01, "hydrogen_bonds_accepted": 0, "angle_from_the_leaving_atom": 121}, {"atoms": "Si18–O21", "group": "O(Si)", "length_ang": 1.657, "bond_order": 0.66, "charge": -1.01, "hydrogen_bonds_accepted": 0, "angle_from_the_leaving_atom": 121}, {"atoms": "Si18–F22", "group": "F", "length_ang": 1.904, "bond_order": 0.35, "charge": -0.59, "hydrogen_bonds_accepted": 2, "angle_from_the_leaving_atom": 85}], "other_changing_bonds": [{"atoms": "F22–H36", "length_ang": 1.552, "bond_order": 0.14}, {"atoms": "O23–H38", "length_ang": 1.164, "bond_order": 0.46}, {"atoms": "O24–H38", "length_ang": 1.26, "bond_order": 0.37}], "other_imaginary_modes_counted_as_real_per_cm": ["16i"]}, {"point": "intermediate 1", "what": "an adduct", "molecules": "Si₈H₈O₁₃F⁻ + H₃O⁺ + 2 H₂O", "free_energy_at_25_C_kJ_per_mol": {"ωB97M-V": 56.7, "PBE0-D3(BJ)": 58.2, "r²SCAN-D4": 50.0, "LC-ωPBE-D3(BJ)": 55.8, "ωB97M-V in C-PCM": 66.9}, "energy_without_thermal_terms_by_ωB97M-V_kJ_per_mol": -9.5, "centre": "Si18", "centre's_charge": 1.92, "centre's_neighbours": [{"atoms": "Si18–O19", "group": "OH, which leaves", "length_ang": 1.697, "bond_order": 0.65, "charge": -0.82, "hydrogen_bonds_accepted": 1}, {"atoms": "Si18–O17", "group": "O(Si)", "length_ang": 1.663, "bond_order": 0.66, "charge": -1.0, "hydrogen_bonds_accepted": 0, "angle_from_the_leaving_atom": 121}, {"atoms": "Si18–O20", "group": "O(Si)", "length_ang": 1.729, "bond_order": 0.56, "charge": -1.02, "hydrogen_bonds_accepted": 0, "angle_from_the_leaving_atom": 88}, {"atoms": "Si18–O21", "group": "O(Si)", "length_ang": 1.686, "bond_order": 0.62, "charge": -1.0, "hydrogen_bonds_accepted": 1, "angle_from_the_leaving_atom": 120}, {"atoms": "Si18–F22", "group": "F", "length_ang": 1.727, "bond_order": 0.49, "charge": -0.66, "hydrogen_bonds_accepted": 0, "angle_from_the_leaving_atom": 87}]}, {"point": "saddle 2", "what": "Between the two ends of its descents, H34 moves from O24 to O23 and H36 moves from O23 to O19.", "unstable_mode_per_cm": "276i", "that_mode_mostly_changes": ["O23–H34", "O24–H34"], "free_energy_at_25_C_kJ_per_mol": {"ωB97M-V": 61.5, "PBE0-D3(BJ)": 63.5, "r²SCAN-D4": 53.2, "LC-ωPBE-D3(BJ)": 62.9, "ωB97M-V in C-PCM": 74.5}, "energy_without_thermal_terms_by_ωB97M-V_kJ_per_mol": 6.2, "centre": "Si18", "centre's_charge": 1.91, "centre's_neighbours": [{"atoms": "Si18–O19", "group": "OH, which leaves", "length_ang": 1.671, "bond_order": 0.71, "charge": -0.87, "hydrogen_bonds_accepted": 1}, {"atoms": "Si18–O17", "group": "O(Si)", "length_ang": 1.663, "bond_order": 0.65, "charge": -1.01, "hydrogen_bonds_accepted": 0, "angle_from_the_leaving_atom": 119}, {"atoms": "Si18–O20", "group": "O(Si)", "length_ang": 1.737, "bond_order": 0.56, "charge": -1.02, "hydrogen_bonds_accepted": 0, "angle_from_the_leaving_atom": 92}, {"atoms": "Si18–O21", "group": "O(Si)", "length_ang": 1.662, "bond_order": 0.66, "charge": -1.01, "hydrogen_bonds_accepted": 0, "angle_from_the_leaving_atom": 121}, {"atoms": "Si18–F22", "group": "F", "length_ang": 1.801, "bond_order": 0.41, "charge": -0.6, "hydrogen_bonds_accepted": 1, "angle_from_the_leaving_atom": 86}], "other_changing_bonds": [{"atoms": "O19–H36", "length_ang": 1.632, "bond_order": 0.14}, {"atoms": "O23–H34", "length_ang": 1.284, "bond_order": 0.35}, {"atoms": "O24–H34", "length_ang": 1.147, "bond_order": 0.48}]}, {"point": "intermediate 2", "what": "an adduct", "molecules": "Si₈H₉O₁₃F + 3 H₂O", "free_energy_at_25_C_kJ_per_mol": {"ωB97M-V": 45.2, "PBE0-D3(BJ)": 50.6, "r²SCAN-D4": 45.8, "LC-ωPBE-D3(BJ)": 49.5, "ωB97M-V in C-PCM": 48.4}, "energy_without_thermal_terms_by_ωB97M-V_kJ_per_mol": -20.6, "centre": "Si18", "centre's_charge": 1.95, "centre's_neighbours": [{"atoms": "Si18–O19", "group": "OH₂, which leaves", "length_ang": 1.967, "bond_order": 0.37, "charge": -0.71, "hydrogen_bonds_accepted": 0}, {"atoms": "Si18–O17", "group": "O(Si)", "length_ang": 1.649, "bond_order": 0.67, "charge": -1.01, "hydrogen_bonds_accepted": 0, "angle_from_the_leaving_atom": 85}, {"atoms": "Si18–O20", "group": "O(Si)", "length_ang": 1.691, "bond_order": 0.61, "charge": -1.01, "hydrogen_bonds_accepted": 0, "angle_from_the_leaving_atom": 173}, {"atoms": "Si18–O21", "group": "O(Si)", "length_ang": 1.643, "bond_order": 0.68, "charge": -1.01, "hydrogen_bonds_accepted": 0, "angle_from_the_leaving_atom": 87}, {"atoms": "Si18–F22", "group": "F", "length_ang": 1.627, "bond_order": 0.61, "charge": -0.59, "hydrogen_bonds_accepted": 0, "angle_from_the_leaving_atom": 82}]}, {"point": "saddle 3", "what": "Between the two ends of its descents, Si18–O19 breaks.", "unstable_mode_per_cm": "126i", "that_mode_mostly_changes": ["Si18–O19"], "free_energy_at_25_C_kJ_per_mol": {"ωB97M-V": 42.7, "PBE0-D3(BJ)": 51.7, "r²SCAN-D4": 46.3, "LC-ωPBE-D3(BJ)": 49.7, "ωB97M-V in C-PCM": 45.1}, "energy_without_thermal_terms_by_ωB97M-V_kJ_per_mol": -19.8, "note": "By ωB97M-V, with the thermal terms, it lies under a neighbouring minimum, and so is no barrier from that side.", "centre": "Si18", "centre's_charge": 1.97, "centre's_neighbours": [{"atoms": "Si18–O19", "group": "OH₂, which leaves", "length_ang": 2.242, "bond_order": 0.24, "charge": -0.74, "hydrogen_bonds_accepted": 0}, {"atoms": "Si18–O17", "group": "O(Si)", "length_ang": 1.666, "bond_order": 0.65, "charge": -1.01, "hydrogen_bonds_accepted": 0, "angle_from_the_leaving_atom": 174}, {"atoms": "Si18–O20", "group": "O(Si)", "length_ang": 1.628, "bond_order": 0.7, "charge": -1.01, "hydrogen_bonds_accepted": 0, "angle_from_the_leaving_atom": 83}, {"atoms": "Si18–O21", "group": "O(Si)", "length_ang": 1.628, "bond_order": 0.7, "charge": -1.01, "hydrogen_bonds_accepted": 0, "angle_from_the_leaving_atom": 80}, {"atoms": "Si18–F22", "group": "F", "length_ang": 1.608, "bond_order": 0.63, "charge": -0.58, "hydrogen_bonds_accepted": 0, "angle_from_the_leaving_atom": 78}]}, {"point": "the products' complex", "molecules": "Si₈H₇O₁₂F + 4 H₂O", "free_energy_at_25_C_kJ_per_mol": {"ωB97M-V": 19.2, "PBE0-D3(BJ)": 22.0, "r²SCAN-D4": 20.0, "LC-ωPBE-D3(BJ)": 23.4, "ωB97M-V in C-PCM": 22.3}, "energy_without_thermal_terms_by_ωB97M-V_kJ_per_mol": -36.6, "centre": "Si18", "centre's_charge": 2.02, "centre's_neighbours": [{"atoms": "Si18–O19", "group": "OH₂, which leaves", "length_ang": 3.574, "bond_order": 0, "charge": -0.78, "hydrogen_bonds_accepted": 1}, {"atoms": "Si18–O17", "group": "O(Si)", "length_ang": 1.612, "bond_order": 0.73, "charge": -1.01, "hydrogen_bonds_accepted": 0}, {"atoms": "Si18–O20", "group": "O(Si)", "length_ang": 1.616, "bond_order": 0.73, "charge": -1.01, "hydrogen_bonds_accepted": 0}, {"atoms": "Si18–O21", "group": "O(Si)", "length_ang": 1.613, "bond_order": 0.74, "charge": -1.01, "hydrogen_bonds_accepted": 0}, {"atoms": "Si18–F22", "group": "F", "length_ang": 1.591, "bond_order": 0.66, "charge": -0.57, "hydrogen_bonds_accepted": 0}]}], "barrier": {"at_25_C_kJ_per_mol": {"ωB97M-V": 61.5, "PBE0-D3(BJ)": 63.5, "r²SCAN-D4": 53.2, "LC-ωPBE-D3(BJ)": 62.9, "ωB97M-V in C-PCM": 78.0}, "range_over_the_methods_kJ_per_mol": 24.8, "that_range_as_percent_of_ωB97M-V's_barrier": 40, "by_ωB97M-V_it_runs": "from the separate reactants to saddle 2", "its_parts_by_ωB97M-V_kJ_per_mol": {"energy_in_a_vacuum": 42.5, "the_continuum": -36.3, "zero_point_energy": 3.3, "thermal_enthalpy": 0.3, "minus_T_times_entropy": 51.8}, "the_same_rise_by_the_structures'_B3LYP-D4_kJ_per_mol": 67.4}, "rates": [{"celsius": 25, "barrier_by_ωB97M-V_kJ_per_mol": 61.5, "log10_of_the_rate_per_second_with_1_mol_per_L_of_etchant": {"ωB97M-V": 2.0, "PBE0-D3(BJ)": 1.7, "r²SCAN-D4": 3.5, "LC-ωPBE-D3(BJ)": 1.8, "ωB97M-V in C-PCM": -0.9}, "log10_of_the_dilute_rate_constant_from_the_separate_reactants_by_ωB97M-V_L_per_mol_s": 2.0}, {"celsius": 80, "barrier_by_ωB97M-V_kJ_per_mol": 72.1, "log10_of_the_rate_per_second_with_1_mol_per_L_of_etchant": {"ωB97M-V": 2.2, "PBE0-D3(BJ)": 1.9, "r²SCAN-D4": 3.4, "LC-ωPBE-D3(BJ)": 2.0, "ωB97M-V in C-PCM": -0.3}}], "another_path": {"mechanism": "associative: the centre takes a new group, and the bond breaks afterwards", "points": ["the reactants' complex", "saddle 1", "intermediate 1", {"point": "saddle 4", "what": "Between the two ends of its descents, Si18–O19 breaks, H35 moves from O23 to O24 and H37 moves from O24 to O19.", "unstable_mode_per_cm": "507i", "that_mode_mostly_changes": ["O24–H35", "O23–H35"], "free_energy_at_25_C_kJ_per_mol": {"ωB97M-V": 66.7, "PBE0-D3(BJ)": 67.0, "r²SCAN-D4": 56.7, "LC-ωPBE-D3(BJ)": 65.6, "ωB97M-V in C-PCM": 78.0}, "energy_without_thermal_terms_by_ωB97M-V_kJ_per_mol": 3.4, "centre": "Si18", "centre's_charge": 1.92, "centre's_neighbours": [{"atoms": "Si18–O19", "group": "OH, which leaves", "length_ang": 1.783, "bond_order": 0.53, "charge": -0.83, "hydrogen_bonds_accepted": 2}, {"atoms": "Si18–O17", "group": "O(Si)", "length_ang": 1.677, "bond_order": 0.65, "charge": -1.01, "hydrogen_bonds_accepted": 0, "angle_from_the_leaving_atom": 91}, {"atoms": "Si18–O20", "group": "O(Si)", "length_ang": 1.674, "bond_order": 0.64, "charge": -1.01, "hydrogen_bonds_accepted": 0, "angle_from_the_leaving_atom": 87}, {"atoms": "Si18–O21", "group": "O(Si)", "length_ang": 1.726, "bond_order": 0.56, "charge": -1.01, "hydrogen_bonds_accepted": 0, "angle_from_the_leaving_atom": 177}, {"atoms": "Si18–F22", "group": "F", "length_ang": 1.652, "bond_order": 0.59, "charge": -0.6, "hydrogen_bonds_accepted": 0, "angle_from_the_leaving_atom": 89}], "other_changing_bonds": [{"atoms": "O19–H37", "length_ang": 1.581, "bond_order": 0.17}, {"atoms": "O23–H35", "length_ang": 1.18, "bond_order": 0.45}, {"atoms": "O24–H35", "length_ang": 1.242, "bond_order": 0.39}, {"atoms": "O24–H37", "length_ang": 1.02, "bond_order": 0.67}]}, "the products' complex"], "barrier_at_25_C_kJ_per_mol": {"ωB97M-V": 66.7, "PBE0-D3(BJ)": 67.0, "r²SCAN-D4": 56.7, "LC-ωPBE-D3(BJ)": 65.6, "ωB97M-V in C-PCM": 78.0}}, "net_reaction": {"about": "That bond's reaction with the neutral reagent, between separate molecules in the continuum with no explicit water, each at 1 mol/L but for water, which is pure. Against eight measured equilibria, ωB97M-V's net reactions are 28 kJ/mol (109%) too favourable for the four in which HF replaces a borate's OH, and 6 (47%) off on average for the rest. Against the NBS tables (Wagman et al., J. Phys. Chem. Ref. Data 11, Suppl. 2, 1982), ωB97M-V in SMD hydrates a lone HF 14 kJ/mol (43%) too weakly, and a water 4 kJ/mol (16%) too strongly, which by itself makes the side with HF too high.", "smiles": "F + O[Si]12O[SiH]3O[SiH]4O[SiH]5O[SiH](O3)O[SiH](O[SiH](O5)O[SiH](O4)O1)O2 >> F[Si]12O[SiH]3O[SiH]4O[SiH]5O[SiH](O3)O[SiH](O[SiH](O5)O[SiH](O4)O1)O2 + O", "free_energy_at_25_C_kJ_per_mol": {"ωB97M-V": -27.9, "PBE0-D3(BJ)": -26.7, "r²SCAN-D4": -30.3, "LC-ωPBE-D3(BJ)": -26.3, "ωB97M-V in C-PCM": -25.4}, "energy_without_thermal_terms_by_ωB97M-V_kJ_per_mol": -36.3}, "other_saddles_or_held_points": {"about": "These are the structures' own B3LYP-D4 energies, with no thermal terms, above the reactants' complex. None is on the paths above.", "list": [{"between": ["the reactants' complex", "intermediate 2"], "is_a_saddle": true, "energy_kJ_per_mol": 75.2, "changing_bonds_ang": ["Si–F 2.10", "F–H 1.27", "O–H 1.10"]}]}, "starts_in_the_search": 12090, "series": ["Si–OH on a siloxane cage, in which what changes is the cage", "Si–OH at a corner of the cube Si₈O₁₂, whose other corners bear H with each etchant"], "structures_ang": {"the separate cluster": ["O -2.585 -3.057 -1.117", "Si -1.547 -1.897 -0.668", "O -1.271 -1.941 0.934", "Si -0.601 -1.269 2.260", "O 1.021 -1.266 2.093", "Si 2.337 -0.847 1.224", "O 2.424 0.780 1.140", "Si 1.728 2.200 0.742", "O 0.303 2.332 1.523", "Si -1.209 1.779 1.781", "O -1.126 0.269 2.392", "O -2.009 1.737 0.360", "Si -2.156 1.140 -1.150", "O -0.839 1.555 -2.018", "Si 0.783 1.553 -2.188", "O 1.457 2.229 -0.866", "O 1.303 0.013 -2.320", "Si 1.389 -1.495 -1.704", "O 2.191 -1.449 -0.285", "O -0.125 -2.044 -1.441", "O -2.243 -0.487 -1.066", "H -2.368 -3.989 -0.963", "H -0.978 -2.028 3.448", "H 3.540 -1.378 1.857", "H 2.606 3.305 1.117", "H -1.906 2.657 2.717", "H -3.359 1.670 -1.784", "H 1.159 2.307 -3.380", "H 2.081 -2.377 -2.639"], "the reactants' complex": ["O -3.461 1.671 -1.357", "Si -3.428 2.251 0.167", "O -1.960 2.902 0.456", "Si -0.345 2.679 0.549", "O 0.197 2.142 -0.891", "Si 0.208 1.040 -2.090", "O -1.300 0.881 -2.685", "Si -2.896 0.623 -2.471", "O -3.118 -0.901 -1.933", "Si -2.728 -2.030 -0.820", "O -3.250 -1.537 0.644", "Si -3.253 -0.421 1.833", "O -3.683 1.023 1.209", "O -1.752 -0.305 2.462", "Si -0.172 0.020 2.207", "O -0.031 1.562 1.693", "O 0.390 -0.986 1.058", "Si 0.371 -1.609 -0.443", "O 1.420 -2.820 -0.589", "O 0.707 -0.399 -1.495", "O -1.108 -2.192 -0.779", "F 3.586 -0.644 2.434", "O 3.781 -0.257 -1.382", "O 3.236 1.139 0.846", "O 3.881 -2.429 0.370", "H -4.462 3.269 0.334", "H 0.308 3.939 0.890", "H 1.122 1.464 -3.147", "H -3.606 0.811 -3.734", "H -3.351 -3.303 -1.169", "H -4.197 -0.811 2.876", "H 0.573 -0.160 3.449", "H 4.494 -3.169 0.496", "H 3.959 -1.090 -0.892", "H 3.443 0.718 -0.036", "H 2.341 -2.728 -0.222", "H 3.439 0.142 1.789", "H 2.919 -0.410 -1.804", "H 3.874 1.861 0.957", "H 3.855 -1.937 1.220"], "saddle 1": ["O -2.689 1.056 1.336", "Si -2.556 0.532 2.874", "O -1.138 1.045 3.495", "Si 0.480 1.194 3.316", "O 0.783 1.945 1.899", "Si 0.840 1.743 0.276", "O -0.694 1.712 -0.295", "Si -2.186 1.063 -0.216", "O -2.143 -0.467 -0.777", "Si -1.512 -1.976 -0.658", "O -1.906 -2.591 0.803", "Si -1.850 -2.481 2.428", "O -2.590 -1.098 2.889", "O -0.301 -2.452 2.924", "Si 1.195 -1.806 2.696", "O 1.163 -0.281 3.307", "O 1.587 -1.818 1.150", "Si 1.556 -1.250 -0.459", "O 2.960 -2.057 -0.823", "O 1.585 0.361 -0.076", "O 0.084 -1.903 -0.850", "F 1.612 -0.676 -2.273", "O 2.679 1.550 -2.916", "O 0.613 2.603 -3.608", "O -0.509 0.236 -3.712", "H -3.662 1.055 3.672", "H 1.016 1.989 4.418", "H 1.539 2.888 -0.307", "H -3.109 1.854 -1.027", "H -2.111 -2.819 -1.693", "H -2.546 -3.620 3.024", "H 2.143 -2.588 3.495", "H 3.240 -1.954 -1.744", "H -1.368 0.076 -3.292", "H 3.277 1.443 -3.676", "H 2.357 0.632 -2.653", "H 0.257 3.169 -2.903", "H 1.721 2.119 -3.254", "H 0.027 1.783 -3.648", "H 0.157 -0.213 -3.144"], "intermediate 1": ["O 2.605 0.868 -2.146", "Si 3.784 0.551 -1.064", "O 3.648 -0.993 -0.558", "Si 2.660 -2.175 -0.008", "O 1.295 -2.181 -0.892", "Si -0.154 -1.438 -1.132", "O 0.132 -0.121 -2.076", "Si 1.020 1.209 -2.362", "O 0.599 2.390 -1.312", "Si 0.084 2.598 0.230", "O 1.374 2.550 1.230", "Si 2.835 1.925 1.597", "O 3.617 1.550 0.215", "O 2.633 0.575 2.484", "Si 1.758 -0.803 2.657", "O 2.304 -1.885 1.556", "O 0.199 -0.480 2.448", "Si -1.115 0.042 1.572", "O -2.635 -0.692 1.746", "O -0.820 -1.047 0.262", "O -0.942 1.394 0.580", "F -1.555 1.078 2.882", "O -3.742 -2.272 0.165", "O -2.911 1.393 -1.474", "O -3.863 -1.049 -2.003", "H 5.091 0.754 -1.685", "H 3.341 -3.463 -0.126", "H -0.999 -2.358 -1.900", "H 0.809 1.672 -3.732", "H -0.563 3.906 0.336", "H 3.618 2.902 2.352", "H 1.996 -1.350 3.993", "H -3.257 -1.627 0.841", "H -3.776 -1.785 -0.780", "H -3.198 -3.073 0.073", "H -3.191 -0.329 2.452", "H -3.624 1.975 -1.170", "H -2.269 1.371 -0.735", "H -3.296 -1.445 -2.684", "H -3.492 -0.136 -1.834"], "saddle 2": ["O 3.900 -1.409 0.429", "Si 3.550 -2.111 -1.000", "O 2.288 -3.124 -0.802", "Si 0.696 -3.269 -0.457", "O 0.398 -2.632 1.006", "Si 0.432 -1.396 2.089", "O 2.000 -0.925 2.231", "Si 3.399 -0.388 1.605", "O 3.187 1.093 0.953", "Si 2.134 1.969 0.049", "O 2.277 1.487 -1.510", "Si 2.218 0.277 -2.598", "O 3.150 -0.959 -2.083", "O 0.680 -0.236 -2.756", "Si -0.610 -0.965 -2.058", "O -0.159 -2.473 -1.598", "O -1.091 -0.141 -0.768", "Si -0.850 0.996 0.421", "O -2.177 1.577 1.253", "O -0.518 -0.191 1.645", "O 0.641 1.713 0.583", "F -1.219 2.253 -0.813", "O -4.498 1.838 0.037", "O -3.394 2.152 -2.093", "O -2.871 0.554 3.703", "H 4.710 -2.859 -1.478", "H 0.331 -4.685 -0.475", "H 0.010 -1.931 3.389", "H 4.424 -0.321 2.645", "H 2.509 3.380 0.144", "H 2.709 0.754 -3.890", "H -1.679 -1.084 -3.052", "H -2.348 1.141 2.123", "H -4.018 2.003 -1.142", "H -4.960 2.642 0.327", "H -3.654 1.774 0.588", "H -3.463 1.360 -2.656", "H -2.456 2.175 -1.717", "H -2.127 0.096 4.125", "H -3.550 -0.131 3.604"], "intermediate 2": ["O -0.107 -3.023 -2.314", "Si -1.549 -3.196 -1.575", "O -2.621 -2.159 -2.234", "Si -3.064 -0.591 -2.375", "O -1.968 0.201 -3.276", "Si -0.391 0.641 -3.422", "O 0.497 -0.736 -3.529", "Si 1.113 -2.035 -2.770", "O 1.928 -1.557 -1.440", "Si 1.863 -0.786 -0.001", "O 0.740 -1.527 0.930", "Si -0.818 -1.904 1.214", "O -1.384 -2.839 0.009", "O -1.688 -0.516 1.286", "Si -2.370 0.703 0.415", "O -3.118 0.067 -0.883", "O -1.202 1.727 -0.032", "Si 0.349 1.933 -0.553", "O 0.675 2.643 1.252", "O 0.071 1.517 -2.168", "O 1.449 0.761 -0.211", "F 0.932 3.393 -0.974", "O 2.435 0.430 3.604", "O 3.215 2.478 1.967", "O -0.261 1.122 3.288", "H -2.025 -4.568 -1.730", "H -4.381 -0.514 -3.001", "H -0.243 1.380 -4.677", "H 2.014 -2.758 -3.664", "H 3.170 -0.881 0.645", "H -0.933 -2.605 2.490", "H -3.352 1.388 1.253", "H -0.926 0.481 2.984", "H 3.553 3.193 2.528", "H 2.620 -0.485 3.344", "H 3.055 1.716 2.580", "H -0.656 1.568 4.054", "H 1.650 2.690 1.488", "H 1.462 0.536 3.516", "H 0.267 2.111 1.985"], "saddle 3": ["O -2.607 1.363 -1.234", "Si -3.372 1.901 0.103", "O -2.339 2.811 0.978", "Si -0.854 2.983 1.633", "O 0.268 2.658 0.493", "Si 1.018 1.469 -0.341", "O -0.007 0.885 -1.467", "Si -1.493 0.346 -1.863", "O -1.731 -1.133 -1.223", "Si -1.616 -2.177 0.022", "O -2.755 -1.794 1.129", "Si -3.455 -0.604 1.999", "O -3.849 0.625 0.999", "O -2.403 -0.067 3.120", "Si -0.869 0.411 3.439", "O -0.685 1.934 2.867", "O 0.176 -0.590 2.732", "Si 1.001 -1.134 1.391", "O 2.217 -2.019 -0.272", "O 1.411 0.275 0.687", "O -0.139 -2.057 0.685", "F 2.177 -1.878 2.195", "O 2.904 -0.025 -3.395", "O 4.321 -0.348 -1.001", "O 1.083 -1.979 -2.762", "H -4.534 2.700 -0.280", "H -0.686 4.353 2.112", "H 2.212 2.012 -0.982", "H -1.635 0.297 -3.315", "H -1.839 -3.543 -0.445", "H -4.660 -1.114 2.649", "H -0.671 0.426 4.888", "H 1.734 -2.048 -1.137", "H 1.682 -1.261 -3.083", "H 3.435 -0.040 -2.567", "H 3.015 -1.476 -0.459", "H 4.444 0.441 -0.450", "H 2.562 0.880 -3.461", "H 5.210 -0.724 -1.107", "H 1.331 -2.760 -3.277"], "the products' complex": ["O 0.899 -2.447 -2.720", "Si 1.823 -2.947 -1.473", "O 3.150 -2.002 -1.381", "Si 3.776 -0.526 -1.085", "O 3.267 0.507 -2.242", "Si 2.058 1.179 -3.102", "O 1.114 0.003 -3.718", "Si 0.096 -1.251 -3.483", "O -1.142 -0.757 -2.541", "Si -1.674 -0.219 -1.099", "O -1.153 -1.220 0.073", "Si 0.056 -1.910 0.921", "O 0.974 -2.798 -0.088", "O 0.977 -0.727 1.580", "Si 2.016 0.506 1.312", "O 3.236 -0.006 0.365", "O 1.214 1.697 0.528", "Si 0.301 2.161 -0.717", "O -1.462 2.512 2.371", "O 1.149 2.095 -2.091", "O -1.035 1.266 -0.831", "F -0.127 3.677 -0.495", "O -3.897 1.598 1.505", "O -1.076 0.166 3.732", "O -3.347 -0.873 2.570", "H 2.217 -4.339 -1.671", "H 5.234 -0.591 -1.081", "H 2.596 2.013 -4.171", "H -0.413 -1.727 -4.765", "H -3.130 -0.136 -1.094", "H -0.488 -2.750 1.982", "H 2.529 1.007 2.583", "H -2.344 2.279 1.990", "H -3.788 0.666 1.820", "H -4.116 1.531 0.564", "H -1.631 3.268 2.952", "H -0.246 -0.226 3.420", "H -1.134 1.040 3.269", "H -3.958 -1.123 3.280", "H -2.517 -0.594 3.032"], "saddle 4": ["O 0.602 -3.769 -0.256", "Si 2.187 -3.398 -0.284", "O 2.431 -2.197 -1.363", "Si 2.019 -0.656 -1.720", "O 0.411 -0.574 -1.943", "Si -1.129 -0.629 -1.392", "O -1.423 -2.124 -0.797", "Si -0.952 -3.405 0.093", "O -1.064 -3.066 1.689", "Si -0.508 -1.806 2.598", "O 1.004 -2.190 3.136", "Si 2.489 -1.937 2.501", "O 2.666 -2.891 1.187", "O 2.666 -0.377 2.069", "Si 2.349 0.859 1.046", "O 2.463 0.311 -0.492", "O 0.889 1.523 1.271", "Si -0.722 1.074 1.154", "O -1.172 2.720 0.636", "O -1.351 0.547 -0.305", "O -0.369 -0.545 1.634", "F -1.660 1.281 2.497", "O -2.101 3.007 -2.915", "O -0.078 3.329 -1.635", "O -3.499 2.845 -0.751", "H 2.962 -4.572 -0.679", "H 2.707 -0.249 -2.944", "H -2.036 -0.408 -2.520", "H -1.800 -4.554 -0.217", "H -1.388 -1.649 3.759", "H 3.504 -2.288 3.493", "H 3.372 1.886 1.254", "H -2.713 2.836 -0.141", "H -1.024 3.401 1.309", "H -1.065 3.134 -2.363", "H -2.114 2.156 -3.386", "H -0.426 3.106 -0.703", "H 0.618 2.683 -1.839", "H -3.986 3.657 -0.542", "H -2.760 2.930 -2.137"]}, "run_times": ["search by a learned potential (OrbMol-v2) plus a model of solvation (40 atoms): 819 s on 32 vCPUs (AMD EPYC).", "convergence of saddles, with the descents to their ends, by B3LYP-D4 in C-PCM water, in PySCF, 5 runs (40 atoms): 2,773 to 5,989 s each on 32 vCPUs (AMD EPYC, Intel Xeon).", "relaxation of the lowest candidates by B3LYP-D4 in C-PCM water, in PySCF, 5 runs (29 to 40 atoms): 501 to 4,701 s each on 32 vCPUs (AMD EPYC, Intel Xeon).", "vibrations by B3LYP-D4 in C-PCM water, in PySCF, 28 runs (28 to 40 atoms): 735 to 5,081 s each on 32 vCPUs (AMD EPYC, Intel Xeon).", "def2-TZVPD single points in PySCF, in four functionals in SMD water, and in ωB97M-V also in C-PCM and a vacuum, 9 runs (40 atoms): 1,297 to 1,918 s each on 32 vCPUs (AMD EPYC, Intel Xeon).", "search by a learned potential (OrbMol-v2) plus a model of solvation, 4 runs (11 to 29 atoms): 125 to 565 s each on 16 vCPUs (AMD EPYC).", "relaxation of the lowest candidates by B3LYP-D4 in C-PCM water, in PySCF, 7 runs (2 to 11 atoms): 12 to 117 s each on 4 vCPUs (AMD EPYC, Intel Xeon).", "vibrations by B3LYP-D4 in C-PCM water, in PySCF, 4 runs (2 to 11 atoms): 7 to 113 s each on 4 vCPUs (AMD EPYC, Intel Xeon).", "def2-TZVPD single points in PySCF, in four functionals in SMD water, and in ωB97M-V also in C-PCM and a vacuum, 4 runs (2 to 11 atoms): 11 to 86 s each on 4 vCPUs (AMD EPYC, Intel Xeon).", "search by a learned potential (OrbMol-v2) plus a model of solvation, 2 runs (2 to 3 atoms): 10 to 11 s each on 4 vCPUs (AMD EPYC).", "relaxation of the lowest candidates by B3LYP-D4 in C-PCM water, in PySCF (28 atoms): 139 s on 16 vCPUs (AMD EPYC).", "def2-TZVPD single points in PySCF, in four functionals in SMD water, and in ωB97M-V also in C-PCM and a vacuum, 2 runs (28 to 29 atoms): 876 to 1,196 s each on 16 vCPUs (AMD EPYC, Intel Xeon)."]}